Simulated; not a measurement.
{"formula": "Ti2NbMo3", "space_group": "Cmmm", "property": "plasma frequency and Fermi velocity", "method": {"name": "r²SCAN", "program": "The DFT code and BoltzTraP2 26.3.1", "known_error": "In our tests on 28 metals, its plasma frequencies missed the measured ones by 13% in the median and were mostly too high, most of all in the magnets Fe and FeSn, at 1.7 and 2.6 times the measured."}, "notes": ["The sums over the Fermi surface are at 300 K, without spin–orbit coupling. The plasma frequency is Drude's, unscreened. All electrons are taken to have one mean free path λ, which isn't calculated. Correlations that make electrons heavier are left out."], "caution": "Some of these results are doubtful; see the notes after them.", "values": {"plasma_frequency_eV": 5.94, "rms_fermi_velocity_1e5_m_per_s": 3.93, "resistivity_times_mean_free_path_1e-16_ohm_m2": 6.16, "lowest_plasma_frequency_eV": 5.39, "highest_plasma_frequency_eV": 6.86, "resistivity_times_mean_free_path_along_best_axis_1e-16_ohm_m2": 4.71, "resistivity_times_mean_free_path_along_worst_axis_1e-16_ohm_m2": 7.31}, "structure": {"cell": {"a": 4.499, "b": 13.448, "c": 6.362}, "sites": [["Ti", "2a", 0, 0, 0], ["Ti", "2d", 0, 0, 0.5], ["Ti", "4i", 0, 0.3335, 0], ["Nb", "4j", 0, 0.3356, 0.5], ["Mo", "4l", 0, 0.5, 0.2499], ["Mo", "8n", 0, 0.1671, 0.2506]], "relaxed_in": "r²SCAN", "starting_structure": "a calculated one from the Alexandria database"}, "ground_state": {"method": "r²SCAN", "program": "dft", "energy_above_hull_meV_per_atom": 73, "magnetic_order": "none"}, "notes_on_the_results": {"notes": ["The plasma frequency is 6.86 eV along c, 5.44 along b and 5.39 along a, with a root mean square of 5.94. On their own k-mesh, these sums have 1.40 states per eV and atom at the Fermi level.", "The resistivity times λ is 4.71 × 10⁻¹⁶ Ω m² along c, 7.27 along a and 7.31 along b, with a harmonic mean of 6.16.", "A check of the slopes at some points suggests that the interpolation makes the plasma frequency about 3% too low."]}, "run_times": {"this_property": ["r²SCAN single point with band energies, 22 runs (12 atoms, 216 k-points): from 11 s (bands at 83 k-points) to 42 s (bands at 1,028 k-points) on 16 vCPUs, summing to 10 min.", "BoltzTraP2, band interpolation and Boltzmann transport, 4 runs (12 atoms): from 6 s (13 bands, 83 irreducible k-points) to 17 s (14 bands, 1,222 irreducible k-points) on 4 vCPUs (AMD EPYC), summing to 37 s.", "BoltzTraP2, band interpolation and Boltzmann transport, 2 runs (12 atoms, 14 bands): 45 s (3,381 irreducible k-points) and 5.4 min (9,255 irreducible k-points) on 32 vCPUs (AMD EPYC).", "Together these used 6.0 vCPU-hours."]}}